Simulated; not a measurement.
{"material": "Pnma Co₂Si(001) on C2/m Al₂O₃(100)", "family": "metals on semiconductors and insulators", "design": {"substrate": "Al2O3 C2/m", "film": "Co2Si", "fit": 1}, "method": "One abrupt interface between two stoichiometric slabs in vacuum, at 0 K, with the film strained to the substrate. Indices are on the axes of each space group's standard setting. Each crystal was relaxed beforehand in r²SCAN+rVV10 in VASP. The learned potential PET-MAD ranked its faces and endings, and with D3 chose the arrangement, and but for magnetic metals and some other magnets set the film's thinning and inner displacements and each slab's far face, which DFT holds as they are. r²SCAN+rVV10 in our DFT code (PAW, 480 eV, dipole correction) relaxed up to 6 Å on each side of the interface, and the same atoms of each slab alone, for up to three pairs of endings. The values are those of the pair with the highest work of separation less the cost of its two cuts, which is the potential's less what the bare slabs gain in DFT. Band edges are those of the unstrained bulk crystals in HSE06, plus any spin–orbit shift from r²SCAN in VASP, lined up by the atoms' potentials in each slab's middle, and followed to the interface along any field there.", "check_against_measurements": {"summary": "The barriers were compared with published measurements on 249 pairs, whatever face was measured and with a pair's two barriers related by its measured gap, and were 0.45 eV off for electrons and 0.53 for holes (root mean square), with the largest misses on wide gaps. Their differences between two substrates under one metal beat predicting none, though for electrons only narrowly without the gaps of over 5 eV, but those between two metals on one substrate didn't: they were 0.44 eV off against 0.38, though 70% of those measured at 0.2 eV or more had the right sign. The works were compared with those of 62 pairs, mostly from liquid drops on ceramics or glass and then raised by 28% (the median by which the solid metals' calculated surface energies exceed their liquids' measured surface tensions), and were 0.76 J/m² too high on average, most of all on nitrides, SiC and diamond, and their differences were worse than predicting none (1.04 against 0.54 J/m²). The dipole is unchecked. Where two metals' barriers were calculated to differ by 0.65 eV or more, the measured difference was typically a third of that, so a ranking of metals is the calculation's, and may not hold in real contacts. The 25 electron barriers that were calculated at 0.6 eV or less, with 1.5 eV or more for holes, were 0.5 eV too low on average. About a fifth of the library was added after this comparison: most of its magnets, ordered alloys and semimetals, every crystal of over 24 atoms, and those with Pr, Nd or a noble gas. Eleven electron barriers with those metals, seven of them Cr's, were then 0.77 eV off, or 0.43 without Cr on BN, which was 2.2 eV too low. Three more were stopped unfinished.", "properties": {"electron barrier": {"bar": "missed, with an error in a change of substrate of 0.63 eV, against a bar of 0.40 and 1.31 for predicting no change", "least_change_taken_as_resolved": "0.65 eV"}, "hole barrier": {"bar": "missed, with an error in a change of substrate of 0.80 eV, against a bar of 0.40 and 1.71 for predicting no change", "least_change_taken_as_resolved": "0.8 eV"}}, "failed": {"a barrier's change between two metals on one substrate": "an error of 0.44 eV, against a bar of 0.40 and 0.38 for predicting no change", "work of separation": "an error in a change of 1.04 J/m², against a bar of 0.45 and 0.54 for predicting no change"}}, "known_limit": "Against measurements of liquid metals on crystals with a gap, this method's works of separation did worse than predicting no change. They are those of ideal, clean faces, and can be many times the measured ones, above all on diamond, SiC and nitrides. Our DFT code often warns that a k-mesh, which is shifted off Γ, lacks the crystal's symmetry. For 107 bulk crystals with that warning, the HSE06 gaps were within 0.1 eV of VASP's. Its effect on the slabs is untested.", "warnings": ["Co₂Si is taken to have no magnetic order, and so has no spin here, whether or not r²SCAN would give it a moment.", "Nothing tests how far the two crystals would react in time, or whether this interface could be grown. Other faces, endings or oxygen contents can give very different values."], "substrate": {"formula": "Al2O3", "space_group": "C2/m", "lattice_lengths_A": [11.754, 2.903, 5.61], "face": "(100)", "cells_in_the_ending": 1, "outer_planes_before_relaxing": "AlO₂, Al at 0.9 Å, O₂ at 2.0 Å", "on_the_relaxed_bare_face": "each element's outermost atom lies at a depth of 0.0 Å for O and 0.3 Å for Al", "hse06_gap_eV": 6.64, "r2scan_rvv10_gap_without_spin_orbit_coupling_eV": 5.57, "spin_orbit_coupling_included": false, "bare_ionisation_energy_eV": 7.94, "bare_electron_affinity_eV": 1.3}, "film": {"formula": "Co2Si", "space_group": "Pnma", "lattice_lengths_A": [4.798, 3.659, 6.982], "face": "(001)", "cells_in_the_ending": 1, "outer_planes_before_relaxing": "CoSi, Co at 1.1 Å, Co at 1.5 Å, CoSi at 2.4 Å", "on_the_relaxed_bare_face": "each element's outermost atom lies at a depth of 0.0 Å for Co and 0.2 Å for Si", "note": "The lattice lengths are the unstrained crystal's, and the bare levels the strained film's.", "bare_work_function_eV": 4.71}, "fit": "4 cells of Co₂Si(001) on 4 of Al₂O₃(100), with [1-10] along [010], in 65.1 Å² and 256 atoms; the film is strained by −3.0% and −4.4% in the plane and +3.3% along its normal", "values": {"electron_barrier_eV": 2.81, "hole_barrier_eV": 3.83, "work_of_separation_J_per_m2": 0.65, "shortest_distance_across_A": 2.12, "interface_dipole_eV": 0.61}, "standard_errors": {}, "definitions": {"electron_barrier_eV": "The substrate's conduction edge less the Fermi level.", "hole_barrier_eV": "The Fermi level less the substrate's valence edge.", "work_of_separation_J_per_m2": "The energy to part the interface into two relaxed slabs, with the film still strained.", "shortest_distance_across_A": "The shortest distance between an atom of the substrate and one of the film.", "interface_dipole_eV": "How far joining raises the film's levels against the substrate's, from where a common vacuum level puts them."}, "search": ["the learned potential PET-MAD, with D3's dispersion, relaxed 32 placings, and has a work of separation of 0.79 J/m² for this one", "Al₂O₃ ends, before relaxing and in one cell of its face, in AlO₂, Al at 0.9 Å, O₂ at 2.0 Å", "Co₂Si ends, before relaxing and in one cell of its face, in CoSi, Co at 1.1 Å, Co at 1.5 Å, CoSi at 2.4 Å"], "other_endings": [], "bonding": "shortest distance across 2.12 Å (Co–O, the film's atom first); contacts within 1.17 times their covalent radii and 0.7 Å of both atoms' shortest: Co–O 3.1 per nm² at 2.12–2.16 Å, Co–Al 6.1 per nm² at 2.73–2.83 Å", "structure": {"cell_A": [[-5.806, 0.0, 0.0], [-2.903, -11.219, 0.0], [0.0, 0.0, 50.4]], "symbols": "O O Al Al O O Al Al O O O O Al Al O O Al Al O O O O Al Al O O Al Al O O O O Al Al O O Al Al O O O O Al Al O O Al Al O O O O Al Al O O Al Al O O O O Al Al O O Al Al O O O O Al Al O O Al Al O O O O Al Al O O Al Al O O O O Al Al O O Al Al O O O O Al Al O O Al Al O O O O Al Al O O Al Al O O O O Al Al O O Al Al O O O O Al Al O O Al Al O O O O Al Al O O Al Al O O O O Al Al O O Al Al O O Co Si Co Co Si Co Co Si Co Co Si Co Co Si Co Co Si Co Co Si Co Co Si Co Co Si Co Co Si Co Co Si Co Co Si Co Co Si Co Co Si Co Co Si Co Co Si Co Co Si Co Co Si Co Co Si Co Co Si Co Co Si Co Co Si Co Co Si Co Co Si Co Co Si Co Co Si Co Co Si Co Co Si Co Co Si Co Co Si Co Co Si Co Co Si Co", "substrate_atoms": 160, "positions_from_the_learned_potential_A": [[-4.35, -4.47, 7.06], [-4.35, -1.3, 7.08], [-5.81, -0.08, 7.31], [-4.35, -2.89, 7.89], [-5.81, -2.91, 8.91], [-5.8, -0.05, 9.13], [-4.35, -0.09, 10.1], [-5.8, -2.81, 10.79], [-4.35, -1.64, 10.88], [-4.35, -4.16, 10.99], [-5.81, -2.97, 12.74], [-2.9, -5.5, 12.86], [-4.35, -4.33, 12.91], [-5.81, -1.45, 13.67], [-4.35, -1.5, 14.66], [-4.35, -4.2, 14.76], [-5.81, -4.25, 15.75], [-4.35, -1.37, 16.51], [-5.81, -0.2, 16.56], [-2.9, -2.73, 16.68], [-4.35, -1.55, 18.44], [-4.35, -4.08, 18.57], [-5.81, -2.9, 18.61], [-4.35, -0.02, 19.38], [-5.81, -0.07, 20.36], [-5.81, -2.78, 20.47], [-4.35, -2.83, 21.45], [-5.81, -5.56, 22.22], [-4.35, -4.38, 22.26], [-4.35, -1.3, 22.39], [-5.81, -0.12, 24.16], [-2.91, -2.64, 24.26], [-4.37, -1.47, 24.3], [-5.82, -4.21, 25.05], [-4.37, -4.24, 26.03], [-4.38, -1.38, 26.19], [-2.94, -1.41, 27.19], [-4.38, -4.21, 27.86], [-2.95, -3.01, 27.94], [-2.88, -5.5, 28.09], [-1.45, -4.47, 7.06], [-1.45, -1.3, 7.08], [-2.9, -0.08, 7.31], [-1.45, -2.89, 7.89], [-2.9, -2.91, 8.91], [-2.9, -0.05, 9.13], [-1.45, -0.09, 10.1], [-2.9, -2.81, 10.79], [-1.45, -1.64, 10.88], [-1.45, -4.16, 10.99], [-2.9, -2.97, 12.74], [-5.81, -5.5, 12.86], [-1.45, -4.33, 12.91], [-2.9, -1.45, 13.67], [-1.45, -1.5, 14.66], [-1.45, -4.2, 14.76], [-2.9, -4.25, 15.75], [-1.45, -1.37, 16.51], [-2.9, -0.2, 16.56], [-5.81, -2.73, 16.68], [-1.45, -1.55, 18.44], [-1.45, -4.08, 18.57], [-2.9, -2.9, 18.61], [-1.45, -0.02, 19.38], [-2.9, -0.07, 20.36], [-2.9, -2.78, 20.47], [-1.45, -2.83, 21.45], [-2.9, -5.56, 22.22], [-1.45, -4.38, 22.26], [-1.45, -1.3, 22.39], [-2.9, -0.13, 24.14], [-5.82, -2.64, 24.27], [-1.46, -1.47, 24.3], [-2.91, -4.19, 25.05], [-1.47, -4.23, 26.04], [-1.49, -1.36, 26.2], [-5.83, -1.38, 27.16], [-1.48, -4.21, 27.89], [-5.86, -2.92, 28.07], [-5.81, -5.4, 27.98], [-4.35, -10.08, 7.06], [-4.35, -6.91, 7.08], [-5.81, -5.69, 7.31], [-4.35, -8.5, 7.89], [-5.81, -8.52, 8.91], [-5.8, -5.66, 9.13], [-4.35, -5.7, 10.1], [-5.8, -8.42, 10.79], [-4.35, -7.25, 10.88], [-4.35, -9.77, 10.99], [-5.81, -8.58, 12.74], [-2.9, -11.11, 12.86], [-4.35, -9.94, 12.91], [-5.81, -7.06, 13.67], [-4.35, -7.11, 14.66], [-4.35, -9.81, 14.76], [-5.81, -9.86, 15.75], [-4.35, -6.98, 16.51], [-5.81, -5.81, 16.56], [-2.9, -8.34, 16.68], [-4.35, -7.16, 18.44], [-4.35, -9.69, 18.57], [-5.81, -8.51, 18.61], [-4.35, -5.63, 19.38], [-5.81, -5.68, 20.36], [-5.81, -8.39, 20.47], [-4.35, -8.44, 21.45], [-5.81, -11.17, 22.22], [-4.35, -9.99, 22.26], [-4.35, -6.91, 22.39], [-5.8, -5.74, 24.15], [-2.89, -8.26, 24.28], [-4.34, -7.08, 24.3], [-5.79, -9.81, 25.03], [-4.36, -9.86, 26.04], [-4.33, -6.97, 26.19], [-2.87, -7.03, 27.15], [-4.31, -9.83, 27.88], [-2.85, -8.59, 27.93], [-2.89, -11.06, 28.0], [-7.26, -10.08, 7.06], [-7.26, -6.91, 7.08], [-2.9, -5.69, 7.31], [-7.26, -8.5, 7.89], [-2.9, -8.52, 8.91], [-2.9, -5.66, 9.13], [-7.26, -5.7, 10.1], [-2.9, -8.42, 10.79], [-7.26, -7.25, 10.88], [-7.26, -9.77, 10.99], [-2.9, -8.58, 12.74], [-5.81, -11.11, 12.86], [-7.26, -9.94, 12.91], [-2.9, -7.06, 13.67], [-7.26, -7.11, 14.66], [-7.26, -9.81, 14.76], [-2.9, -9.86, 15.75], [-7.26, -6.98, 16.51], [-2.9, -5.81, 16.56], [-5.81, -8.34, 16.68], [-7.26, -7.16, 18.44], [-7.26, -9.69, 18.57], [-2.9, -8.51, 18.61], [-7.26, -5.63, 19.38], [-2.9, -5.68, 20.36], [-2.9, -8.39, 20.47], [-7.26, -8.44, 21.45], [-2.9, -11.17, 22.22], [-7.26, -9.99, 22.26], [-7.26, -6.91, 22.39], [-2.9, -5.73, 24.15], [-5.79, -8.25, 24.25], [-7.24, -7.08, 24.3], [-2.89, -9.81, 25.07], [-7.22, -9.84, 26.03], [-7.22, -6.99, 26.19], [-5.78, -6.98, 27.19], [-7.24, -9.8, 27.87], [-5.73, -8.56, 28.07], [-5.84, -11.07, 28.11], [-4.51, -11.06, 43.34], [-6.28, -9.69, 43.18], [-1.77, -1.96, 42.34], [-3.6, -0.55, 42.01], [-4.57, -11.01, 41.1], [-6.41, -9.59, 40.8], [-2.22, -1.61, 39.93], [-4.09, -0.16, 39.61], [-5.07, -10.63, 38.78], [-6.88, -9.23, 38.39], [-2.29, -1.55, 37.59], [-4.05, -0.2, 37.26], [-4.6, -10.99, 36.35], [-6.35, -9.64, 36.03], [-1.76, -1.96, 35.23], [-3.57, -0.55, 34.83], [-4.55, -11.03, 34.0], [-6.42, -9.58, 33.67], [-2.22, -1.59, 32.82], [-4.09, -0.15, 32.46], [-5.07, -10.64, 31.56], [-6.9, -9.24, 31.2], [-2.28, -1.54, 30.52], [-4.06, -0.2, 30.09], [-3.78, -2.64, 43.34], [-5.56, -1.27, 43.18], [-3.94, -4.76, 42.34], [-5.77, -3.35, 42.01], [-3.84, -2.6, 41.1], [-5.69, -1.17, 40.8], [-4.4, -4.41, 39.93], [-6.27, -2.97, 39.61], [-4.34, -2.21, 38.78], [-0.35, -0.81, 38.39], [-4.47, -4.36, 37.59], [-6.22, -3.01, 37.26], [-3.87, -2.57, 36.35], [-5.63, -1.22, 36.03], [-3.94, -4.77, 35.23], [-5.75, -3.36, 34.83], [-3.81, -2.61, 34.01], [-5.68, -1.16, 33.69], [-4.4, -4.41, 32.85], [-6.25, -2.96, 32.47], [-4.29, -2.22, 31.61], [-0.29, -0.79, 31.27], [-4.52, -4.32, 30.6], [-6.22, -2.94, 30.12], [-5.96, -5.45, 43.34], [-1.93, -4.08, 43.18], [-6.12, -7.57, 42.34], [-2.14, -6.16, 42.01], [-6.02, -5.4, 41.1], [-2.06, -3.98, 40.8], [-6.58, -7.22, 39.93], [-2.64, -5.77, 39.61], [-6.52, -5.02, 38.78], [-2.53, -3.62, 38.39], [-6.65, -7.16, 37.59], [-2.6, -5.81, 37.26], [-6.05, -5.38, 36.35], [-2.0, -4.03, 36.03], [-6.12, -7.57, 35.23], [-2.13, -6.17, 34.82], [-6.01, -5.42, 34.0], [-2.06, -3.97, 33.68], [-6.59, -7.22, 32.81], [-2.64, -5.78, 32.48], [-6.51, -5.03, 31.6], [-2.48, -3.62, 31.26], [-6.76, -7.08, 30.53], [-2.72, -5.73, 30.12], [-2.33, -8.25, 43.34], [-4.11, -6.88, 43.18], [-8.3, -10.37, 42.34], [-4.32, -8.96, 42.01], [-2.39, -8.21, 41.1], [-4.24, -6.78, 40.8], [-2.95, -10.02, 39.93], [-4.82, -8.58, 39.61], [-2.89, -7.82, 38.78], [-4.7, -6.42, 38.39], [-3.02, -9.97, 37.59], [-4.77, -8.61, 37.26], [-2.42, -8.18, 36.35], [-4.17, -6.83, 36.03], [-8.29, -10.37, 35.23], [-4.31, -8.98, 34.82], [-2.38, -8.23, 34.01], [-4.25, -6.79, 33.68], [-2.97, -10.01, 32.82], [-4.83, -8.59, 32.46], [-2.91, -7.83, 31.59], [-4.72, -6.44, 31.28], [-3.12, -9.89, 30.53], [-4.89, -8.52, 30.11]], "relaxed_positions_A": [[-4.35, -4.47, 7.06], [-4.35, -1.3, 7.08], [-5.81, -0.08, 7.31], [-4.35, -2.89, 7.89], [-5.81, -2.91, 8.91], [-5.8, -0.05, 9.13], [-4.35, -0.09, 10.1], [-5.8, -2.81, 10.79], [-4.35, -1.64, 10.88], [-4.35, -4.16, 10.99], [-5.81, -2.97, 12.74], [-2.9, -5.5, 12.86], [-4.35, -4.33, 12.91], [-5.81, -1.45, 13.67], [-4.35, -1.5, 14.66], [-4.35, -4.2, 14.76], [-5.81, -4.25, 15.75], [-4.35, -1.37, 16.51], [-5.81, -0.2, 16.56], [-2.9, -2.73, 16.68], [-4.35, -1.55, 18.44], [-4.35, -4.08, 18.57], [-5.81, -2.9, 18.61], [-4.35, -0.02, 19.38], [-5.81, -0.07, 20.36], [-5.81, -2.78, 20.47], [-4.35, -2.83, 21.45], [-5.81, -5.56, 22.22], [-4.35, -4.38, 22.26], [-4.35, -1.3, 22.39], [-5.81, -0.13, 24.15], [-2.92, -2.65, 24.25], [-4.37, -1.48, 24.32], [-5.83, -4.21, 25.06], [-4.37, -4.24, 26.03], [-4.39, -1.39, 26.19], [-2.94, -1.42, 27.19], [-4.38, -4.22, 27.87], [-2.95, -3.02, 27.94], [-2.91, -5.51, 28.08], [-1.45, -4.47, 7.06], [-1.45, -1.3, 7.08], [-2.9, -0.08, 7.31], [-1.45, -2.89, 7.89], [-2.9, -2.91, 8.91], [-2.9, -0.05, 9.13], [-1.45, -0.09, 10.1], [-2.9, -2.81, 10.79], [-1.45, -1.64, 10.88], [-1.45, -4.16, 10.99], [-2.9, -2.97, 12.74], [-5.81, -5.5, 12.86], [-1.45, -4.33, 12.91], [-2.9, -1.45, 13.67], [-1.45, -1.5, 14.66], [-1.45, -4.2, 14.76], [-2.9, -4.25, 15.75], [-1.45, -1.37, 16.51], [-2.9, -0.2, 16.56], [-5.81, -2.73, 16.68], [-1.45, -1.55, 18.44], [-1.45, -4.08, 18.57], [-2.9, -2.9, 18.61], [-1.45, -0.02, 19.38], [-2.9, -0.07, 20.36], [-2.9, -2.78, 20.47], [-1.45, -2.83, 21.45], [-2.9, -5.56, 22.22], [-1.45, -4.38, 22.26], [-1.45, -1.3, 22.39], [-2.91, -0.13, 24.14], [-5.82, -2.66, 24.26], [-1.47, -1.48, 24.32], [-2.92, -4.2, 25.06], [-1.47, -4.24, 26.04], [-1.49, -1.38, 26.19], [-5.84, -1.4, 27.17], [-1.48, -4.23, 27.9], [-5.85, -2.94, 28.08], [-5.8, -5.43, 27.96], [-4.35, -10.08, 7.06], [-4.35, -6.91, 7.08], [-5.81, -5.69, 7.31], [-4.35, -8.5, 7.89], [-5.81, -8.52, 8.91], [-5.8, -5.66, 9.13], [-4.35, -5.7, 10.1], [-5.8, -8.42, 10.79], [-4.35, -7.25, 10.88], [-4.35, -9.77, 10.99], [-5.81, -8.58, 12.74], [-2.9, -11.11, 12.86], [-4.35, -9.94, 12.91], [-5.81, -7.06, 13.67], [-4.35, -7.11, 14.66], [-4.35, -9.81, 14.76], [-5.81, -9.86, 15.75], [-4.35, -6.98, 16.51], [-5.81, -5.81, 16.56], [-2.9, -8.34, 16.68], [-4.35, -7.16, 18.44], [-4.35, -9.69, 18.57], [-5.81, -8.51, 18.61], [-4.35, -5.63, 19.38], [-5.81, -5.68, 20.36], [-5.81, -8.39, 20.47], [-4.35, -8.44, 21.45], [-5.81, -11.17, 22.22], [-4.35, -9.99, 22.26], [-4.35, -6.91, 22.39], [-5.81, -5.74, 24.14], [-2.9, -8.27, 24.26], [-4.35, -7.09, 24.31], [-5.8, -9.81, 25.03], [-4.37, -9.86, 26.03], [-4.34, -7.0, 26.18], [-2.88, -7.04, 27.16], [-4.33, -9.84, 27.87], [-2.87, -8.6, 27.95], [-2.91, -11.06, 27.97], [-7.26, -10.08, 7.06], [-7.26, -6.91, 7.08], [-2.9, -5.69, 7.31], [-7.26, -8.5, 7.89], [-2.9, -8.52, 8.91], [-2.9, -5.66, 9.13], [-7.26, -5.7, 10.1], [-2.9, -8.42, 10.79], [-7.26, -7.25, 10.88], [-7.26, -9.77, 10.99], [-2.9, -8.58, 12.74], [-5.81, -11.11, 12.86], [-7.26, -9.94, 12.91], [-2.9, -7.06, 13.67], [-7.26, -7.11, 14.66], [-7.26, -9.81, 14.76], [-2.9, -9.86, 15.75], [-7.26, -6.98, 16.51], [-2.9, -5.81, 16.56], [-5.81, -8.34, 16.68], [-7.26, -7.16, 18.44], [-7.26, -9.69, 18.57], [-2.9, -8.51, 18.61], [-7.26, -5.63, 19.38], [-2.9, -5.68, 20.36], [-2.9, -8.39, 20.47], [-7.26, -8.44, 21.45], [-2.9, -11.17, 22.22], [-7.26, -9.99, 22.26], [-7.26, -6.91, 22.39], [-2.9, -5.74, 24.15], [-5.8, -8.26, 24.24], [-7.25, -7.09, 24.32], [-2.9, -9.82, 25.08], [-7.23, -9.85, 26.03], [-7.23, -7.01, 26.19], [-5.78, -7.01, 27.19], [-7.27, -9.82, 27.87], [-5.75, -8.59, 28.07], [-5.86, -11.08, 28.11], [-4.49, -11.02, 43.48], [-6.27, -9.65, 43.32], [-1.75, -1.92, 42.48], [-3.58, -0.51, 42.15], [-4.55, -10.97, 41.24], [-6.39, -9.55, 40.94], [-2.2, -1.57, 40.07], [-4.07, -0.12, 39.75], [-5.05, -10.59, 38.92], [-6.86, -9.19, 38.53], [-2.27, -1.51, 37.73], [-4.03, -0.16, 37.4], [-4.58, -10.95, 36.49], [-6.33, -9.6, 36.17], [-1.75, -1.91, 35.35], [-3.56, -0.5, 34.94], [-4.52, -10.98, 34.12], [-6.4, -9.55, 33.79], [-2.2, -1.54, 32.93], [-4.07, -0.1, 32.53], [-5.02, -10.62, 31.64], [-6.85, -9.17, 31.33], [-2.25, -1.54, 30.59], [-4.01, -0.15, 30.2], [-3.76, -2.6, 43.48], [-5.54, -1.23, 43.32], [-3.93, -4.72, 42.48], [-5.75, -3.31, 42.15], [-3.82, -2.56, 41.24], [-5.67, -1.13, 40.94], [-4.38, -4.37, 40.07], [-6.25, -2.93, 39.75], [-4.32, -2.17, 38.92], [-0.33, -0.77, 38.53], [-4.45, -4.32, 37.73], [-6.2, -2.97, 37.4], [-3.85, -2.53, 36.49], [-5.61, -1.18, 36.17], [-3.93, -4.72, 35.35], [-5.74, -3.31, 34.94], [-3.79, -2.57, 34.12], [-5.66, -1.12, 33.8], [-4.39, -4.36, 32.96], [-6.24, -2.9, 32.52], [-4.27, -2.18, 31.67], [-0.27, -0.76, 31.37], [-4.48, -4.3, 30.67], [-6.32, -3.08, 30.18], [-5.94, -5.41, 43.48], [-1.91, -4.04, 43.32], [-6.1, -7.53, 42.48], [-2.13, -6.12, 42.15], [-6.0, -5.37, 41.24], [-2.04, -3.94, 40.94], [-6.56, -7.18, 40.07], [-2.62, -5.73, 39.75], [-6.5, -4.98, 38.92], [-2.51, -3.58, 38.53], [-6.63, -7.12, 37.73], [-2.58, -5.77, 37.4], [-6.03, -5.34, 36.49], [-1.98, -3.99, 36.17], [-6.11, -7.52, 35.34], [-2.12, -6.12, 34.94], [-5.98, -5.39, 34.13], [-2.03, -3.93, 33.81], [-6.59, -7.18, 32.92], [-2.64, -5.73, 32.51], [-6.47, -5.0, 31.74], [-2.49, -3.57, 31.46], [-6.7, -7.02, 30.6], [-2.53, -5.52, 30.16], [-2.31, -8.21, 43.48], [-4.09, -6.84, 43.32], [-8.28, -10.33, 42.48], [-4.3, -8.92, 42.15], [-2.37, -8.17, 41.24], [-4.22, -6.74, 40.94], [-2.93, -9.98, 40.07], [-4.8, -8.54, 39.75], [-2.87, -7.78, 38.92], [-4.69, -6.38, 38.53], [-3.0, -9.93, 37.73], [-4.75, -8.58, 37.4], [-2.4, -8.14, 36.49], [-4.16, -6.79, 36.17], [-8.29, -10.33, 35.34], [-4.3, -8.92, 34.94], [-2.36, -8.19, 34.12], [-4.22, -6.75, 33.8], [-2.94, -9.97, 32.9], [-4.82, -8.55, 32.53], [-2.87, -7.81, 31.64], [-4.69, -6.4, 31.41], [-3.04, -9.89, 30.56], [-4.82, -8.49, 30.19]], "largest_force_eV_per_A": 0.077}, "notes_on_the_results": {"warnings": ["Co₂Si relaxed to a volume 6% under that of the measured structure from which it started."]}, "run_times": ["structure search with the learned potential PET-MAD and D3 (256 atoms): 841 s on 16 vCPUs (AMD EPYC).", "r²SCAN+rVV10 potentials and edges of a bulk crystal in our DFT code (10 atoms): 5 s on 16 vCPUs (Intel Xeon).", "HSE06 band edges of a bulk crystal in our DFT code (10 atoms): 27 s on 16 vCPUs (Intel Xeon).", "r²SCAN+rVV10 relaxation of a slab in our DFT code, 3 runs (96 to 256 atoms): 241 to 1,144 s each on 16 vCPUs (Intel Xeon).", "r²SCAN+rVV10 single point of a slab in our DFT code (256 atoms): 399 s on 60 vCPUs (AMD EPYC).", "r²SCAN+rVV10 single point of a slab in our DFT code, 2 runs (96 to 160 atoms): 148 to 224 s each on 16 vCPUs (Intel Xeon)."]}